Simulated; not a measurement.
{"material": "amorphous SiO₂/largely crystalline HfO₂ with an oxide layer of 75% Ta and 25% Al", "family": "dipole layers between amorphous silica and largely crystalline hafnia", "design": {"dopant": "Al", "codopant": "Ta", "share": 75}, "added_cations_1e14_per_cm2": {"Al": 1.81, "Ta": 5.44}, "method": "Learned potentials made this structure. NEP89 quenched the two films, and PET-MAD relaxed them, and then, with every mass set to 25 u, melted the middle of the stack at 5000 K, held it at 3200 K for 4.5 ps, cooled it to 1400 K in 9 ps and then to 100 K, and relaxed it. r²SCAN at 500 eV (PAW, Γ point, dipole correction) then relaxed it for up to 12 steps, towards 0.12 eV/Å. Atoms tagged 0 stayed where the potentials put them, and those tagged 2 moved as one body. The undoped stacks' and crystalline oxides' values were calculated beforehand in the DFT code, with the same PAW files. A threshold shift is the vacuum step of a blank, which is the same stack with a layer of HfO₂, less this stack's.", "check_against_measurements": "This method missed its check: for six elements, differences between mean shifts were 0.32 V off, where 0.25 was allowed and predicting no change gives 0.44. That supports a large change's direction, and not its size. The other quantities are unchecked. Measured with Al alone, in other stacks: +40 mV for each 10¹⁴/cm² (Suarez-Segovia et al., IEEE Electron Device Letters), and +0.12 V for 0.56 nm of its oxide (Zheng et al., IEEE Transactions on Electron Devices, 2022).", "limits": "There is no silicon channel, gate metal or fixed charge, and the layer was put at the interface by hand. The potentials have no explicit long-range electrostatics. PET-MAD's energies favour large dipoles more than r²SCAN's do, so it probably exaggerates differences between layers. The slab's free faces can set its gap. The melt's height is fixed by an assumed volume for each oxide, which the added thickness mostly repeats.", "note": "This is one small glass. Its step scatters from glass to glass by 0.6 to 1.2 V, depending on the layer, so only the mean of many is a prediction. A state's shares are as the DFT code divides it among the atoms, and another division would give other shares.", "zero_of_the_shifts": "The blank only adds HfO₂ to HfO₂, which should shift nothing, yet its vacuum step lies 0.26 ± 0.05 V from that of the stack with no layer, for an unknown cause. So the zero of these shifts is unsure by about that much, and those from the blank were mostly more negative than the measured ones.", "threshold_shift_of_all_cells_V": {"mean": 0.017, "standard_error": 0.079, "cells": 126, "mean_from_the_stack_with_no_layer": 0.278}, "r2SCAN": {"vacuum_step_hafnia_less_silica_eV": -1.558, "slab_gap_eV": 3.279, "highest_filled_state_shares": {"O": 0.95, "Si": 0.03, "Hf": 0.01, "Al": 0.0, "Ta": 0.01}, "lowest_empty_state_shares": {"O": 0.4, "Si": 0.0, "Hf": 0.06, "Al": 0.01, "Ta": 0.53}, "threshold_shift_V": -0.05, "largest_force_left_eV_per_angstrom": 0.728, "dopants": {"Al": {"effective_coordination_number": 4.37, "oxygen_bond_angstrom": 1.799, "share_of_its_oxygens_on_Si": 0.22, "share_of_its_oxygens_on_Hf": 0.44}, "Ta": {"effective_coordination_number": 4.76, "oxygen_bond_angstrom": 1.917, "share_of_its_oxygens_on_Si": 0.26, "share_of_its_oxygens_on_Hf": 0.56}}, "Si_O_Si_bridges": 43, "oxygens_on_one_Si": 10, "O_O_bonds": 0}, "structure_from_the_learned_potentials": {"cell_angstrom": [10.5, 10.5, 29.0], "elements": "O O O Si O Si O Si O O O Si Si O Si O Si O O Si O O O Si Si O O O Si Si O Si O Si O Si O Si O Si O O Si O Si O O O O Si O O O O O O O O O O Si O Si O Si O O O O O Si O Hf Hf O Hf O O O O O O Hf O Hf Hf O Hf O Hf O O O O O Hf Hf Hf O O Hf O Hf O O O O Hf Hf O O O Hf O O O Hf O O Hf O O O Hf O O O O O O Hf O Hf O O O Hf O O Hf O O Hf O O O O Al Ta O O O O Ta O O O O Al Ta O O O O Ta O Ta Ta O O", "tags": "11101001101000111110100100000011100101010110010010110101001111001000111022211212212212111122111211121212112121212212112221222121211121221212122111111111111111111111111111", "positions_angstrom": [[2.578, 5.878, 9.862], [3.958, 1.613, 11.394], [4.613, 0.043, 9.62], [3.048, 6.274, 8.356], [5.934, 5.856, 9.919], [3.704, 4.766, 5.891], [3.866, 1.414, 7.401], [3.534, 0.089, 10.801], [9.356, 9.336, 14.45], [5.513, 8.206, 5.276], [6.052, 3.315, 10.804], [8.765, 9.824, 6.209], [5.03, 0.634, 8.218], [2.208, 0.648, 5.452], [3.222, 8.387, 13.126], [6.362, 0.034, 11.533], [5.657, 7.184, 8.962], [8.339, 8.716, 10.987], [8.369, 1.47, 9.783], [8.962, 6.721, 6.4], [3.241, 7.024, 12.213], [8.94, 5.704, 7.68], [10.147, 10.12, 5.364], [2.736, 5.674, 11.467], [7.987, 1.631, 8.195], [7.657, 6.452, 5.429], [0.04, 3.918, 8.837], [5.44, 9.821, 7.326], [5.764, 9.775, 5.72], [8.961, 4.293, 8.476], [3.627, 9.589, 12.046], [6.8, 8.965, 11.261], [0.46, 1.386, 8.913], [3.611, 1.467, 5.801], [2.461, 5.691, 5.288], [6.045, 8.361, 14.191], [8.666, 0.412, 7.398], [9.083, 1.584, 11.246], [1.766, 6.825, 7.535], [0.915, 10.327, 8.994], [6.324, 6.992, 7.473], [8.141, 4.47, 9.822], [3.01, 2.985, 11.656], [6.371, 1.542, 8.268], [6.106, 6.777, 5.868], [9.753, 0.23, 11.766], [8.414, 3.063, 7.546], [5.112, 5.533, 5.465], [2.156, 10.43, 10.036], [1.471, 6.856, 5.926], [6.102, 8.398, 9.92], [10.448, 9.272, 9.717], [4.819, 0.511, 5.124], [2.505, 2.665, 13.19], [8.879, 8.308, 6.805], [3.81, 4.4, 11.651], [3.632, 4.993, 7.511], [3.628, 3.132, 5.478], [0.132, 8.258, 12.258], [10.224, 2.703, 11.13], [9.858, 9.181, 11.241], [6.436, 8.216, 12.636], [1.202, 9.896, 5.871], [1.726, 8.403, 5.391], [6.849, 4.765, 10.747], [1.096, 9.805, 7.475], [4.09, 7.516, 8.554], [7.354, 10.024, 5.392], [7.966, 2.075, 12.326], [2.116, 2.921, 10.314], [0.614, 2.755, 9.779], [10.402, 6.494, 5.658], [4.018, 9.488, 23.442], [9.274, 9.483, 23.454], [5.164, 0.734, 23.876], [2.408, 9.46, 19.678], [1.66, 4.238, 20.169], [0.238, 2.482, 22.057], [4.623, 2.579, 19.619], [5.49, 5.986, 22.057], [5.16, 4.237, 23.871], [4.723, 6.369, 16.701], [4.014, 5.984, 23.441], [8.02, 2.483, 21.871], [8.023, 9.688, 19.704], [1.356, 0.734, 22.339], [1.044, 2.164, 18.455], [1.346, 4.392, 14.162], [0.5, 3.954, 16.092], [8.059, 6.041, 19.683], [0.241, 9.484, 22.059], [8.016, 5.986, 21.87], [3.776, 7.969, 19.518], [9.931, 3.715, 13.801], [4.379, 5.526, 18.975], [1.35, 7.733, 22.335], [9.266, 2.845, 15.681], [2.692, 2.434, 19.69], [7.107, 6.241, 17.846], [2.724, 0.739, 23.814], [10.28, 0.716, 18.066], [10.418, 7.729, 23.869], [2.671, 6.072, 19.749], [5.16, 7.735, 23.872], [6.752, 7.101, 14.953], [9.474, 0.406, 19.833], [7.978, 0.735, 23.832], [5.35, 7.297, 18.474], [4.015, 2.484, 23.444], [3.089, 3.778, 15.367], [2.763, 5.981, 21.852], [1.462, 5.02, 12.203], [1.352, 4.232, 22.337], [2.769, 9.495, 21.854], [9.082, 7.916, 19.369], [5.496, 9.487, 22.062], [6.443, 2.562, 19.153], [6.729, 0.722, 20.137], [2.721, 4.236, 23.81], [9.272, 2.48, 23.454], [0.235, 5.982, 22.054], [6.661, 7.685, 20.085], [7.975, 7.735, 23.827], [6.606, 4.235, 22.353], [10.417, 4.231, 23.871], [7.845, 1.543, 15.075], [2.768, 2.482, 21.853], [8.437, 10.031, 17.551], [2.721, 7.736, 23.804], [7.042, 4.299, 20.099], [0.125, 7.5, 18.106], [7.419, 5.047, 12.228], [9.27, 5.981, 23.453], [1.607, 6.069, 18.028], [7.974, 4.234, 23.827], [8.024, 9.492, 21.871], [0.562, 4.096, 18.04], [10.422, 0.732, 23.874], [1.366, 7.698, 20.176], [6.61, 0.736, 22.356], [0.934, 9.463, 18.239], [5.494, 2.485, 22.063], [6.605, 7.736, 22.354], [8.074, 4.574, 15.224], [10.086, 0.942, 16.038], [10.272, 7.696, 16.235], [1.911, 8.707, 13.976], [8.668, 4.963, 13.458], [4.152, 4.538, 16.924], [5.808, 3.852, 17.479], [5.369, 4.571, 15.188], [3.924, 0.998, 15.561], [6.141, 1.262, 17.526], [0.167, 7.741, 14.234], [1.365, 6.254, 14.618], [9.204, 2.863, 17.715], [4.437, 8.334, 14.226], [9.372, 6.504, 13.722], [3.789, 2.39, 14.49], [4.749, 0.207, 17.053], [1.764, 0.727, 20.326], [3.503, 0.297, 18.452], [2.785, 3.705, 17.955], [6.605, 9.66, 15.005], [6.655, 5.57, 15.99], [5.296, 2.273, 13.558], [8.358, 10.335, 15.605], [6.132, 1.868, 11.998], [5.369, 8.965, 17.368], [9.734, 5.516, 18.741]]}, "structure_after_r2SCAN": {"cell_angstrom": [10.5, 10.5, 29.0], "elements": "O O O Si O Si O Si O O O Si Si O Si O Si O O Si O O O Si Si O O O Si Si O Si O Si O Si O Si O Si O O Si O Si O O O O Si O O O O O O O O O O Si O Si O Si O O O O O Si O Hf Hf O Hf O O O O O O Hf O Hf Hf O Hf O Hf O O O O O Hf Hf Hf O O Hf O Hf O O O O Hf Hf O O O Hf O O O Hf O O Hf O O O Hf O O O O O O Hf O Hf O O O Hf O O Hf O O Hf O O O O Al Ta O O O O Ta O O O O Al Ta O O O O Ta O Ta Ta O O", "tags": "11101001101000111110100100000011100101010110010010110101001111001000111022211212212212111122111211121212112121212212112221222121211121221212122111111111111111111111111111", "positions_angstrom": [[2.514, 5.911, 9.83], [3.906, 1.67, 11.341], [4.563, 0.062, 9.616], [3.048, 6.274, 8.356], [5.878, 5.874, 9.858], [3.704, 4.766, 5.891], [3.866, 1.414, 7.401], [3.462, 0.152, 10.778], [9.295, 9.466, 14.132], [5.513, 8.206, 5.276], [5.985, 3.29, 10.626], [8.765, 9.824, 6.209], [5.03, 0.634, 8.218], [2.208, 0.648, 5.452], [3.058, 8.472, 13.07], [6.342, 0.023, 11.512], [5.65, 7.207, 8.928], [8.282, 8.698, 11.079], [8.377, 1.48, 9.77], [8.962, 6.721, 6.4], [3.118, 7.119, 12.156], [8.94, 5.704, 7.68], [10.147, 10.12, 5.364], [2.662, 5.752, 11.428], [7.987, 1.631, 8.195], [7.657, 6.452, 5.429], [0.04, 3.918, 8.837], [5.44, 9.821, 7.326], [5.764, 9.775, 5.72], [8.961, 4.293, 8.476], [3.51, 9.683, 12.041], [6.73, 8.96, 11.203], [0.466, 1.417, 8.868], [3.611, 1.467, 5.801], [2.461, 5.691, 5.288], [5.843, 8.237, 14.014], [8.666, 0.412, 7.398], [9.093, 1.603, 11.225], [1.766, 6.825, 7.535], [0.865, 10.348, 8.968], [6.324, 6.992, 7.473], [8.124, 4.485, 9.816], [3.026, 3.078, 11.604], [6.371, 1.542, 8.268], [6.106, 6.777, 5.868], [9.746, 0.236, 11.728], [8.414, 3.063, 7.546], [5.112, 5.533, 5.465], [2.085, 10.43, 10.028], [1.471, 6.856, 5.926], [6.15, 8.458, 9.791], [10.327, 9.325, 9.644], [4.819, 0.511, 5.124], [2.547, 2.888, 13.155], [8.879, 8.308, 6.805], [3.786, 4.52, 11.597], [3.632, 4.993, 7.511], [3.628, 3.132, 5.478], [0.122, 8.212, 12.109], [10.272, 2.68, 11.122], [9.799, 9.195, 11.182], [6.176, 8.114, 12.448], [1.202, 9.896, 5.871], [1.726, 8.403, 5.391], [6.758, 4.751, 10.648], [1.096, 9.805, 7.475], [4.09, 7.516, 8.554], [7.354, 10.024, 5.392], [7.947, 2.126, 12.249], [2.132, 2.997, 10.264], [0.634, 2.764, 9.758], [10.402, 6.494, 5.658], [3.452, 9.651, 23.189], [8.709, 9.646, 23.201], [4.599, 0.898, 23.623], [1.948, 9.624, 19.443], [1.093, 4.411, 19.964], [-0.328, 2.646, 21.804], [4.121, 2.777, 19.321], [4.924, 6.15, 21.804], [4.595, 4.401, 23.618], [4.306, 6.361, 16.379], [3.448, 6.147, 23.188], [7.455, 2.646, 21.618], [7.503, 9.849, 19.437], [0.79, 0.898, 22.086], [0.598, 2.352, 18.221], [1.096, 4.471, 14.048], [0.108, 4.041, 15.926], [7.52, 6.224, 19.448], [-0.325, 9.648, 21.806], [7.45, 6.15, 21.617], [3.26, 8.104, 19.139], [9.676, 3.776, 13.642], [3.911, 5.703, 18.713], [0.784, 7.897, 22.082], [8.972, 2.825, 15.444], [2.183, 2.591, 19.483], [6.639, 6.368, 17.563], [2.158, 0.903, 23.562], [9.844, 0.881, 17.958], [9.852, 7.892, 23.616], [2.164, 6.223, 19.49], [4.594, 7.898, 23.62], [6.359, 6.845, 14.697], [8.895, 0.62, 19.661], [7.413, 0.898, 23.58], [4.864, 7.47, 18.108], [3.449, 2.647, 23.191], [2.685, 3.995, 15.352], [2.198, 6.144, 21.6], [1.371, 5.116, 12.136], [0.786, 4.396, 22.084], [2.203, 9.659, 21.601], [8.579, 8.069, 19.263], [4.93, 9.651, 21.809], [5.991, 2.697, 19.059], [6.155, 0.829, 19.962], [2.155, 4.399, 23.557], [8.706, 2.644, 23.201], [-0.33, 6.145, 21.801], [6.093, 7.842, 19.771], [7.409, 7.898, 23.574], [6.04, 4.398, 22.1], [9.852, 4.395, 23.619], [7.584, 1.442, 14.885], [2.202, 2.646, 21.6], [8.097, 10.077, 17.372], [2.156, 7.9, 23.552], [6.502, 4.487, 19.907], [-0.396, 7.679, 17.95], [7.187, 5.045, 12.164], [8.704, 6.144, 23.2], [1.057, 6.25, 17.826], [7.408, 4.397, 23.574], [7.458, 9.656, 21.618], [0.036, 4.268, 17.846], [9.856, 0.895, 23.621], [0.883, 7.851, 19.942], [6.044, 0.899, 22.104], [0.464, 9.612, 18.066], [4.929, 2.648, 21.81], [6.039, 7.899, 22.101], [7.729, 4.541, 15.053], [9.842, 0.995, 15.909], [9.847, 7.898, 16.056], [1.74, 8.751, 13.928], [8.429, 5.041, 13.364], [3.712, 4.623, 16.887], [5.479, 4.01, 17.335], [4.965, 4.28, 15.014], [3.784, 1.448, 15.484], [5.834, 1.389, 17.453], [-0.012, 7.814, 14.086], [1.12, 6.319, 14.586], [8.756, 2.948, 17.472], [4.259, 8.398, 14.169], [9.164, 6.57, 13.594], [3.915, 2.913, 14.438], [4.377, 0.457, 16.927], [1.19, 0.877, 20.061], [3.064, 0.498, 18.282], [2.248, 3.98, 17.88], [6.592, 9.422, 14.815], [6.242, 5.39, 15.832], [5.288, 2.355, 13.394], [8.228, 10.273, 15.386], [6.117, 1.885, 11.878], [4.925, 9.159, 17.052], [9.177, 5.687, 18.503]]}, "run_times": ["melt and quench of 2 cells with the learned potential PET-MAD, 64 runs (170 atoms): 2,696 to 5,265 s each on 4 vCPUs (AMD EPYC, Intel Xeon).", "r²SCAN relaxation, 128 runs (170 atoms): 122 to 1,030 s each on 16 vCPUs (AMD EPYC, Intel Xeon).", "HSE06 single point, 4 runs (170 atoms): 577 to 1,175 s each on 16 vCPUs (Intel Xeon)."]}